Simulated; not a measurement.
{"formula": "Y4AuSe3", "space_group": "Cmmm", "property": "plasma frequency and Fermi velocity", "method": {"name": "r²SCAN", "program": "The DFT code and BoltzTraP2 26.3.1", "known_error": "In our tests on 28 metals, its plasma frequencies missed the measured ones by 13% in the median and were mostly too high, most of all in the magnets Fe and FeSn, at 1.7 and 2.6 times the measured."}, "notes": ["BoltzTraP2 interpolated the bands from 448 irreducible k-points. The sums over the Fermi surface are at 300 K, without spin–orbit coupling. The plasma frequency is Drude's, unscreened. All electrons are taken to have one mean free path λ, which isn't calculated. Correlations that make electrons heavier are left out."], "values": {"plasma_frequency_eV": 2.95, "rms_fermi_velocity_1e5_m_per_s": 3.75, "resistivity_times_mean_free_path_1e-16_ohm_m2": 23.7, "lowest_plasma_frequency_eV": 2.59, "highest_plasma_frequency_eV": 3.13, "resistivity_times_mean_free_path_along_best_axis_1e-16_ohm_m2": 21.4, "resistivity_times_mean_free_path_along_worst_axis_1e-16_ohm_m2": 27.9}, "structure": {"cell": {"a": 8.409, "b": 11.694, "c": 4.016}, "sites": [["Y", "4g", 0.2578, 0, 0], ["Y", "4j", 0, 0.2533, 0.5], ["Au", "2c", 0.5, 0, 0.5], ["Se", "2d", 0, 0, 0.5], ["Se", "4e", 0.25, 0.25, 0]], "relaxed_in": "r²SCAN", "starting_structure": "a calculated one from the Alexandria database"}, "ground_state": {"method": "r²SCAN", "program": "dft", "energy_above_hull_meV_per_atom": 25, "magnetic_order": "none"}, "notes_on_the_results": {"notes": ["The plasma frequency is 3.13 eV along a, 3.10 along c and 2.59 along b, with a root mean square of 2.95. On their own k-mesh, these sums have 0.58 states per eV and atom at the Fermi level.", "The resistivity times λ is 21.4 × 10⁻¹⁶ Ω m² along c, 22.9 along a and 27.9 along b, with a harmonic mean of 23.7."]}, "run_times": {"this_property": ["r²SCAN single point with band energies (8 atoms, 240 k-points, bands at 74 k-points): 20 s on 4 vCPUs (AMD EPYC).", "r²SCAN single point with band energies, 4 runs (8 atoms, 240 k-points): from 10 s (bands at 185 k-points) to 20 s (bands at 320 k-points) on 16 vCPUs (AMD EPYC), summing to 61 s.", "BoltzTraP2, band interpolation and Boltzmann transport, 3 runs (8 atoms, 5 bands): from 2 s (74 irreducible k-points) to 3 s (448 irreducible k-points) on 4 vCPUs (AMD EPYC), summing to 8 s.", "Together these used 18 vCPU-minutes."]}}